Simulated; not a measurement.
{"step": "Ru(CH3NC(CH3)NCH2)* → Ru* + CH3NC(CH3)NCH2*", "face": "Ru(10-11)", "about": "Part of a network of reactions for the thermal atomic layer deposition of Ru on itself. The slab was cut from the crystal at rev-vdW-DF2's lattice (a = 2.711, c = 4.276 Å), and is 6.5 Å thick, with its lowest 50% of atoms held. In rev-vdW-DF2 its surface energy is 10% above that of the lowest face that was tried, (0001). In rev-vdW-DF2's tests of this slab with Cl, CO and an adatom, a finer k-mesh than the energies' moved an energy of adsorption by up to 0.02 eV (1.0%), a wider cell (where the site was the same) by 0.008 eV (0.4%), and more held layers by 0.09 eV (4.8%), where the percentages are of those energies' mean size.", "method": "Plane-wave PAW DFT in our DFT code. rev-vdW-DF2 made the structures and vibrations, from starts that learned potentials proposed, and r²SCAN+rVV10, optB88-vdW and RPBE are single points on those structures. optB88-vdW is close kin to rev-vdW-DF2, so their agreement shows little, and RPBE has no dispersion, so it binds large fragments too weakly. A star marks what is adsorbed. Each fragment is alone in its cell on a clean face, where a film that grows is crowded and rough. Energies are electronic, with no zero-point energy unless they say so. The slab is Ru56, with its lowest 28 atoms held, in a cell of 0.93 nm² by 25 Å, with a dipole correction. Its k-mesh is 2×2 shifted for structures and 3×3 for energies, which are extrapolated from a Gaussian smearing of 0.2 eV. Each energy had a search for lower electronic states. rev-vdW-DF2's also tested for a magnet, and the other methods have spin only where it found one. Wavenumbers are with the slab held still, so by the reduced mass the stretch of a bond to one of its atoms is too low, by up to about half where that atom is much the lighter. Reactants and products are each at their lowest found, and apart, from runs that aren't among those timed here. Atoms count as bonded within 1.22 times the sum of their covalent radii plus 0.1 Å, and hollows of different stacking aren't told apart.", "search": "The learned potential PET-MAD began 32 scans, and refined the lowest, which it also tried at 24 other places. Another learned potential climbed from 32 copies of the lowest tops. DFT tried 2 of the lowest paths, and a lower one may exist. Moves between sites and conformers are taken to be faster than the step. One calculator jumped between all these structures, which is the likely cause of any warning on its trajectory's energy.", "known_errors": ["Against 15 barriers of small molecules on Ru, Rh, Ir and NiAl, derived from measurements (three are those of functionals that match molecular beams, one of them RPBE), the mean absolute error was 0.41 eV (46% of the mean size) in rev-vdW-DF2, 0.50 (55%) in r²SCAN+rVV10, 0.35 (39%) in optB88-vdW and 0.16 (18%) in RPBE. On average rev-vdW-DF2 put the 7 from the gas 0.56 eV (77%) too low, the 5 splittings on the surface 0.29 eV (31%) too low and the 3 recombinations 0.28 eV (22%) too high. In rev-vdW-DF2, 29 differences between them of over 0.2 eV (0.87 on average) were 58% off, and 86% had the right sign. So rev-vdW-DF2 missed our pass mark (0.2 eV and 25%, with differences under 50% off and 85% right in sign). RPBE met it. Trends between faces are barely tested. No measured case had a halogen, a precursor or a large ligand, or was on Mo or a silicide.", "In all 26 whole reactions that were checked against tabulated enthalpies (of metal halides, carbonyls and RuO₄), all four methods put the way from the gaseous precursor to the film too far uphill, by a mean 1.6 to 1.9 eV a molecule (47% to 57% of the mean size). Their spread doesn't show this error, and how it's shared among the steps is unknown.", "A random 162 steps were searched again on PET-MAD alone, about three times as hard and from another seed. In rev-vdW-DF2 its top was over 0.1 eV lower (about 14% of a typical barrier) in 24, and that much higher in 11. Only 10 of the lower ones were converged saddles that lead to the products, and those were at most 0.5 eV lower.", "As a test of the program alone, VASP made r²SCAN+rVV10 single points on the same structures for 1099 steps of smaller fragments without spin. Its barriers differed from our DFT code's by a mean 0.004 eV (0.6% of their mean size), and by at most 0.03."], "outcome": "The top is a saddle that was converged on DFT's forces, with a negative curvature along its mode. DFT relaxations from its two sides gave the structures before and after it. Those could stop at 0.05 eV/Å, so either may be a shelf and no true minimum.", "top_above_the_reactants_eV": {"rev-vdW-DF2": 0.45, "r²SCAN+rVV10": 0.47, "optB88-vdW": 0.47, "RPBE": 0.81, "range": "0.36 eV, 65% of their mean size (0.02 eV without RPBE)"}, "reaction_energy_eV": {"rev-vdW-DF2": -0.34, "r²SCAN+rVV10": -0.35, "optB88-vdW": -0.29, "RPBE": -0.2, "range": "0.15 eV, 51% of their mean size (0.06 eV without RPBE)", "signs": "agree"}, "rates": {"about": "By transition-state theory, at kT/h over the highest in free energy of the top and the two sides, with no tunnelling, diffusion or count of equivalent paths. Where two fragments meet, a constant is per site, and is to be multiplied by both coverages. The adsorbate's atoms vibrate harmonically on a rigid slab, with imaginary modes and those under 50 cm⁻¹ raised to that, which understates the entropy of what is loosely bound.", "°C": [200, 300, 400], "forward": {"rev-vdW-DF2_zero_point_change_to_the_top_eV": -0.04, "rev-vdW-DF2_prefactor_over_the_top_at_300_°C_per_s": "1.3e+12", "log10_rate_constant_per_s": {"rev-vdW-DF2": [7.7, 8.5, 9.1], "r²SCAN+rVV10": [7.5, 8.3, 8.9], "optB88-vdW": [7.4, 8.3, 8.9], "RPBE": [3.9, 5.3, 6.3], "range": [3.8, 3.2, 2.8], "range_without_RPBE": [0.3, 0.2, 0.2]}}, "backward": {"rev-vdW-DF2_zero_point_change_to_the_top_eV": 0.02, "rev-vdW-DF2_prefactor_over_the_top_at_300_°C_per_s": "6.5e+11", "log10_rate_constant_per_s": {"rev-vdW-DF2": [3.3, 4.8, 5.8], "r²SCAN+rVV10": [3.0, 4.5, 5.6], "optB88-vdW": [3.6, 5.0, 6.0], "RPBE": [0.9, 2.8, 4.2], "range": [2.7, 2.2, 1.8], "range_without_RPBE": [0.6, 0.5, 0.4]}}}, "in_rev-vdW-DF2": {"apart": {"Ru(CH3NC(CH3)NCH2)*": "Ru to 4 Ru; C to 1 Ru; N to 2 Ru", "Ru*": "Ru to 4 Ru", "CH3NC(CH3)NCH2*": "C to 2 Ru; N to 2 Ru; N to 1 Ru"}, "along_the_path": {"before": {"eV_against_the_top_on_the_structures_mesh": -0.1, "parting_Ru1–C6_Å": 2.25, "bonded": "Ru to 4 Ru; C to 1 Ru; N to 2 Ru (×2)"}, "top": {"eV_against_the_top_on_the_structures_mesh": 0.0, "parting_Ru1–C6_Å": 2.74, "bonded": "Ru to 4 Ru; C to 1 Ru; N to 2 Ru (×2)"}, "after": {"eV_against_the_top_on_the_structures_mesh": -0.23, "parting_Ru1–C6_Å": 3.88, "bonded": "Ru to 4 Ru; C to 1 Ru; N to 1 Ru (×2)"}}, "at_the_top": {"bonds_to_the_slab_Å": {"Ru1–Ru(s)": [2.44, 2.45, 2.57, 2.6], "C2–Ru(s)": [2.11], "N5–Ru(s)": [2.13, 2.2], "N11–Ru(s)": [2.16, 2.18]}, "own_bonds_Å": {"C2–N5": 1.45, "N5–C6": 1.37, "C6–C7": 1.5, "C6–N11": 1.39, "N11–C12": 1.48}, "bader_charge_e": -0.76, "bader_charges_e": {"Ru1": -0.06, "C2": 0.14, "N5": -1.07, "C6": 0.78, "C7": 0.02, "N11": -1.02, "C12": 0.3}, "work_function_eV": {"clean": 5.2, "with_it": 3.7}, "d_band_centre_of_the_bonded_atoms_when_clean_eV": -1.38, "largest_move_of_a_slab_atom_Å": 0.11, "wavenumbers_cm-1": "110i 79 107 114 140 147 176 186 211 238 259 282 325 379 414 481 528 604 631 766 914 960 998 1025 1077 1099 1105 1110 1264 1291 1345 1381 1390 1410 1413 1433 1435 2874 2897 2898 2940 2965 2975 3012 3055", "structure_Å": "Ru1 0.00 0.00 1.54; C2 2.48 2.84 1.92; H3 2.76 3.73 2.51; H4 2.71 1.90 2.46; N5 1.11 2.91 1.46; C6 0.03 2.64 2.27; C7 0.25 2.49 3.75; H8 -0.53 1.88 4.22; H9 0.22 3.49 4.22; H10 1.23 2.05 3.95; N11 -1.23 2.92 1.76; C12 -2.33 2.93 2.74; H13 -2.45 1.95 3.22; H14 -2.15 3.71 3.51; H15 -3.26 3.17 2.21; Ru(s) 1.18 -1.24 -0.21; Ru(s) 1.17 1.49 -0.23; Ru(s) -1.48 1.52 0.10; Ru(s) -1.47 -1.30 0.08; Ru(s) 3.46 2.84 0.05; Ru(s) 1.17 4.18 -0.24; Ru(s) -1.48 4.22 0.05"}}, "run_times": ["a search for a fragment's poses with the learned potential PET-MAD (71 atoms): 746 s on 16 vCPUs (AMD EPYC).", "a search for a step's saddles with the learned potential PET-MAD (71 atoms): 1,050 s on 16 vCPUs (AMD EPYC).", "rev-vdW-DF2 search for a saddle and its ends in our DFT code, with the learned potential PET-MAD choosing the steps (71 atoms): 538 s on 16 vCPUs (AMD EPYC).", "rev-vdW-DF2 relaxation of a slab in our DFT code (56 atoms): 27 s on 16 vCPUs (AMD EPYC).", "rev-vdW-DF2 single point on a slab in our DFT code, with a search for lower electronic states, 3 runs (56 to 71 atoms): 19 to 386 s each on 16 vCPUs (AMD EPYC, Intel Xeon).", "r²SCAN+rVV10 single point on a slab in our DFT code, with a search for lower electronic states, 2 runs (56 to 71 atoms): 107 to 155 s each on 16 vCPUs (AMD EPYC).", "optB88-vdW single point on a slab in our DFT code, with a search for lower electronic states, 2 runs (56 to 71 atoms): 62 to 68 s each on 16 vCPUs (AMD EPYC, Intel Xeon).", "RPBE single point on a slab in our DFT code, with a search for lower electronic states, 2 runs (56 to 71 atoms): 29 to 34 s each on 16 vCPUs (AMD EPYC).", "searches for saddles and their ends with a learned potential, and not DFT (71 atoms): 22 s on one shared H100.", "rev-vdW-DF2 force constants of an adsorbate by finite differences in our DFT code, 3 runs (71 atoms): 441 to 795 s each on 16 vCPUs (Intel Xeon)."]}